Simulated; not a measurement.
{"material": "amorphous Zr₀.₆Tm₀.₄O₁.₈ on 4H-SiC", "family": "amorphous insulators on GaN and silicon carbide", "design": {"channel": "4H-SiC", "host": "Zr", "guest": "Tm", "share": 0.4, "nitrogen": 0}, "what": "one cell of amorphous Zr₀.₆Tm₀.₄O₁.₈", "formula": "Tm14Zr21O63", "method": "Quenched from the melt with the learned potential PET-MAD, which also gave the vibrations, and relaxed with its cell in r²SCAN (our DFT code). The gap with vibrations is from one snapshot, so its difference from the gap at rest is noisy. A gap is at Γ. It passes over one filled level for every 20 anions, and up to as many empty ones that are spread over fewer than ten atoms. The optical permittivity is from r²SCAN in VASP.", "check_against_measurements": {"summary": "Barriers for holes were compared with 18 photoemission values from three groups, mostly of simple oxides on GaN. A change of insulator within one group's values was 0.63 eV off, against 1.03 eV for predicting no change, but among the metal oxides alone it was hardly better than predicting no change. Barriers for electrons failed the same check (1.6 eV off, no better than no change), and oxynitrides, the interface's own dipole and the other properties are unchecked.", "properties": {"barrier for holes": {"bar": "missed, with an error in a change of 0.63 eV, where 0.5 was allowed and predicting no change gives 1.03", "least_change_taken_as_resolved": "0.65 eV"}}, "failed": {"barrier for electrons": "an error in a change of 1.63 eV, against a bar of 0.50 and 1.60 for predicting no change"}}, "known_limit": "Against 12 measured cases on GaN and SiC, ten of this method's conduction edges were within about 0.8 eV, as often high as low. MgO's was about 3 eV too low, and that of an oxide of Al and Ti 1.5 eV too high. So a change in the barrier for electrons between insulators was no better than predicting none. Where our DFT code holds a lanthanide's 4f shell in the core, it uses pslibrary's PAW files with an added f projector. That projector was set by agreement with VASP, so a repeat in VASP isn't wholly independent.", "caveats": ["The learned potential treated Tm as Lu. DFT has Tm with its 4f shell in the core, so the edges leave out any 4f levels.", "By our own rule, a cell is partly crystallised if its cations' strongest Bragg peak is over half a perfect crystal's. Glassy ones have 0.15 to 0.4 of it, and some lie between.", "The hybrid's gaps of these glasses can miss those of real films by about 2 eV either way. Silica's is 9.9 eV against a measured 8.9 (Afanas'ev and Stesmans, 2000), and MgO's barriers on GaN are 2.3 eV for holes and 0.1 for electrons, against a measured 1.2 and 2.8 (Supardan and colleagues, 2019)."], "quench_ps": 14.1, "partly_crystallised": false, "density_g_cm3": 6.649, "optical_permittivity_zz": 4.12, "gap_ev": {"r2scan": 4.411, "hse06": 5.489, "dielectric_dependent_pbe0": 6.187, "dielectric_dependent_pbe0_with_vibrations": 5.987}, "cations": {"Tm": {"anions_around": 6.857, "median_bond_angstrom": 2.265}, "Zr": {"anions_around": 6.571, "median_bond_angstrom": 2.13}}, "largest_force_left_ev_angstrom": 0.047, "structure_from_learned_potential": {"lattice_angstrom": [[10.985, 0.0, 0.0], [0.0, 10.985, 0.0], [0.0, 0.0, 10.985]], "sites_fractional": [["O", 0.3607, 0.3353, 0.6224], ["O", 0.3567, 0.8973, 0.2997], ["O", 0.4646, 0.1542, 0.1764], ["O", 0.3633, 0.3469, 0.8763], ["Tm", 0.3773, 0.7955, 0.0885], ["Zr", 0.8668, 0.1058, 0.0711], ["O", 0.6028, 0.2005, 0.6569], ["Tm", 0.3493, 0.5346, 0.2906], ["Zr", 0.2525, 0.2907, 0.4488], ["O", 0.9574, 0.2826, 0.0412], ["O", 0.911, 0.1589, 0.5146], ["Tm", 0.044, 0.0699, 0.4066], ["O", 0.0193, 0.8428, 0.9574], ["O", 0.5824, 0.8908, 0.2019], ["O", 0.0231, 0.3099, 0.7505], ["Tm", 0.0053, 0.5793, 0.6295], ["O", 0.0743, 0.0503, 0.0709], ["O", 0.9442, 0.1604, 0.2554], ["Tm", 0.8691, 0.3037, 0.3902], ["Zr", 0.0149, 0.8265, 0.1489], ["O", 0.3928, 0.1339, 0.4884], ["O", 0.7954, 0.7818, 0.8959], ["Zr", 0.5861, 0.2853, 0.2139], ["O", 0.4256, 0.36, 0.3741], ["Zr", 0.6901, 0.8559, 0.0586], ["Zr", 0.1726, 0.9573, 0.9285], ["Zr", 0.5504, 0.5645, 0.0631], ["O", 0.5362, 0.7756, 0.9657], ["Tm", 0.2355, 0.0162, 0.195], ["O", 0.8542, 0.9226, 0.1419], ["O", 0.1484, 0.4518, 0.9084], ["O", 0.1953, 0.1622, 0.3149], ["O", 0.5542, 0.184, 0.8932], ["Tm", 0.3918, 0.1644, 0.9811], ["Zr", 0.2765, 0.4227, 0.0331], ["Zr", 0.9418, 0.8418, 0.7877], ["Zr", 0.8395, 0.535, 0.1254], ["O", 0.8276, 0.9775, 0.6906], ["Zr", 0.4601, 0.804, 0.7833], ["O", 0.0764, 0.9746, 0.7649], ["O", 0.1654, 0.2036, 0.5974], ["Zr", 0.7404, 0.626, 0.8187], ["Zr", 0.0685, 0.5402, 0.3417], ["Tm", 0.5457, 0.7614, 0.3591], ["Zr", 0.0787, 0.2772, 0.1887], ["O", 0.7152, 0.017, 0.9756], ["O", 0.2336, 0.4769, 0.4426], ["O", 0.864, 0.5199, 0.9467], ["O", 0.2942, 0.8166, 0.8823], ["O", 0.8467, 0.7341, 0.659], ["O", 0.3724, 0.8893, 0.6467], ["O", 0.4502, 0.4131, 0.1258], ["O", 0.6886, 0.6865, 0.4612], ["O", 0.69, 0.3894, 0.4218], ["O", 0.3443, 0.5998, 0.0141], ["Zr", 0.6983, 0.855, 0.6131], ["Tm", 0.9795, 0.1271, 0.6905], ["O", 0.0631, 0.7067, 0.7607], ["O", 0.0726, 0.3327, 0.3838], ["Zr", 0.6934, 0.1031, 0.8087], ["O", 0.7385, 0.3022, 0.8183], ["O", 0.2713, 0.112, 0.8123], ["O", 0.7116, 0.6707, 0.1038], ["O", 0.5971, 0.9429, 0.7461], ["O", 0.3836, 0.6408, 0.744], ["O", 0.7292, 0.2048, 0.1402], ["O", 0.3943, 0.6679, 0.4438], ["O", 0.1909, 0.8394, 0.0993], ["O", 0.1897, 0.5006, 0.6823], ["O", 0.602, 0.522, 0.889], ["O", 0.619, 0.1839, 0.3697], ["O", 0.4769, 0.6596, 0.2057], ["O", 0.6141, 0.7101, 0.7042], ["O", 0.1998, 0.6614, 0.2771], ["O", 0.167, 0.9673, 0.5221], ["O", 0.9364, 0.4229, 0.2352], ["Tm", 0.3713, 0.5356, 0.5865], ["Zr", 0.5422, 0.2825, 0.5098], ["O", 0.6759, 0.4491, 0.1504], ["O", 0.3385, 0.9914, 0.0306], ["O", 0.958, 0.6589, 0.204], ["O", 0.0847, 0.9118, 0.2997], ["Tm", 0.2198, 0.6335, 0.8445], ["O", 0.5644, 0.4565, 0.609], ["Zr", 0.7294, 0.5301, 0.5341], ["Tm", 0.5063, 0.0315, 0.3336], ["Zr", 0.8995, 0.3444, 0.878], ["Tm", 0.2206, 0.7954, 0.4188], ["O", 0.8222, 0.5067, 0.7037], ["O", 0.6023, 0.9162, 0.4688], ["O", 0.9059, 0.4931, 0.4727], ["O", 0.0763, 0.6704, 0.4777], ["Tm", 0.5504, 0.3529, 0.7891], ["O", 0.1834, 0.4421, 0.1971], ["O", 0.8826, 0.1375, 0.872], ["Zr", 0.2918, 0.0471, 0.6267], ["Zr", 0.2147, 0.3317, 0.7526], ["O", 0.2312, 0.2438, 0.075]]}, "structure_after_r2scan": {"lattice_angstrom": [[10.916, 0.041, -0.102], [0.041, 10.96, 0.128], [-0.102, 0.128, 11.043]], "sites_fractional": [["O", 0.3634, 0.3299, 0.6316], ["O", 0.3579, 0.8991, 0.2972], ["O", 0.4777, 0.1611, 0.1747], ["O", 0.3684, 0.3498, 0.8846], ["Tm", 0.3774, 0.7996, 0.0899], ["Zr", 0.8636, 0.1134, 0.0745], ["O", 0.6442, 0.2181, 0.655], ["Tm", 0.3479, 0.5352, 0.2903], ["Zr", 0.2516, 0.2897, 0.4493], ["O", 0.9563, 0.2849, 0.0373], ["O", 0.9098, 0.1561, 0.5071], ["Tm", 0.0508, 0.0726, 0.4089], ["O", 0.0198, 0.8381, 0.9554], ["O", 0.5839, 0.8914, 0.1997], ["O", 0.0212, 0.3144, 0.7463], ["Tm", 0.0064, 0.5669, 0.6313], ["O", 0.0694, 0.0491, 0.064], ["O", 0.9535, 0.1564, 0.2507], ["Tm", 0.8615, 0.2961, 0.3778], ["Zr", 0.0167, 0.827, 0.1492], ["O", 0.3972, 0.1345, 0.4982], ["O", 0.7908, 0.7841, 0.8912], ["Zr", 0.5896, 0.2976, 0.2271], ["O", 0.4248, 0.3597, 0.377], ["Zr", 0.6905, 0.8604, 0.057], ["Zr", 0.1696, 0.9588, 0.927], ["Zr", 0.5501, 0.5691, 0.0612], ["O", 0.5345, 0.7791, 0.9682], ["Tm", 0.2318, 0.0221, 0.1905], ["O", 0.8553, 0.9238, 0.1376], ["O", 0.1512, 0.4497, 0.9082], ["O", 0.2042, 0.1634, 0.3164], ["O", 0.5274, 0.1629, 0.8503], ["Tm", 0.4007, 0.1667, 0.9862], ["Zr", 0.2783, 0.4229, 0.0362], ["Zr", 0.9435, 0.8365, 0.7865], ["Zr", 0.8412, 0.5378, 0.1205], ["O", 0.8312, 0.9713, 0.6853], ["Zr", 0.462, 0.803, 0.7854], ["O", 0.0777, 0.9702, 0.7599], ["O", 0.1606, 0.1997, 0.5899], ["Zr", 0.7415, 0.6251, 0.8163], ["Zr", 0.0651, 0.539, 0.3424], ["Tm", 0.5464, 0.7591, 0.3577], ["Zr", 0.0797, 0.2811, 0.1876], ["O", 0.7092, 0.0321, 0.9833], ["O", 0.2318, 0.4755, 0.4433], ["O", 0.8663, 0.5231, 0.9434], ["O", 0.2936, 0.8192, 0.8826], ["O", 0.8434, 0.7226, 0.6645], ["O", 0.378, 0.8963, 0.6522], ["O", 0.4518, 0.4172, 0.1314], ["O", 0.6908, 0.6815, 0.4628], ["O", 0.6813, 0.3923, 0.409], ["O", 0.3423, 0.6016, 0.016], ["Zr", 0.6995, 0.8514, 0.6122], ["Tm", 0.9782, 0.1279, 0.6863], ["O", 0.0613, 0.7001, 0.7571], ["O", 0.0712, 0.3272, 0.3806], ["Zr", 0.6908, 0.0982, 0.8036], ["O", 0.7184, 0.3015, 0.8745], ["O", 0.2549, 0.1262, 0.8136], ["O", 0.7123, 0.6742, 0.103], ["O", 0.6035, 0.939, 0.7452], ["O", 0.3816, 0.6443, 0.7407], ["O", 0.7396, 0.2131, 0.1677], ["O", 0.3929, 0.6679, 0.4423], ["O", 0.1908, 0.8436, 0.0991], ["O", 0.1936, 0.4989, 0.6835], ["O", 0.5974, 0.5291, 0.8884], ["O", 0.6196, 0.1819, 0.3802], ["O", 0.4777, 0.6592, 0.206], ["O", 0.6106, 0.7103, 0.7034], ["O", 0.1952, 0.6626, 0.2773], ["O", 0.1737, 0.963, 0.5218], ["O", 0.9362, 0.4219, 0.2322], ["Tm", 0.37, 0.5343, 0.5876], ["Zr", 0.5418, 0.2768, 0.5145], ["O", 0.6785, 0.4525, 0.1474], ["O", 0.3376, 0.9955, 0.0298], ["O", 0.9574, 0.6585, 0.2043], ["O", 0.0858, 0.914, 0.2983], ["Tm", 0.2217, 0.6339, 0.8435], ["O", 0.5627, 0.4547, 0.6067], ["Zr", 0.7283, 0.5209, 0.5314], ["Tm", 0.5088, 0.0323, 0.3311], ["Zr", 0.8908, 0.3454, 0.8731], ["Tm", 0.2198, 0.7943, 0.4169], ["O", 0.8161, 0.4903, 0.7078], ["O", 0.6034, 0.9135, 0.4657], ["O", 0.9041, 0.4841, 0.4726], ["O", 0.0744, 0.6647, 0.4792], ["Tm", 0.5501, 0.3549, 0.7902], ["O", 0.1845, 0.4437, 0.197], ["O", 0.8803, 0.1422, 0.8574], ["Zr", 0.2886, 0.0489, 0.632], ["Zr", 0.2147, 0.3264, 0.7598], ["O", 0.2338, 0.2421, 0.0797]]}, "run_times": ["r²SCAN and HSE06 on the channel's crystal in our DFT code (8 atoms): 8 s on 16 vCPUs (Intel Xeon).", "melt, quench and vibrations of the glass with PET-MAD, 6 runs (98 atoms): 2,028 to 2,115 s each on 4 vCPUs (AMD EPYC).", "r²SCAN relaxation of the glass in our DFT code, 6 runs (98 atoms): 185 to 569 s each on 16 vCPUs (AMD EPYC, Intel Xeon).", "levels of the glass in our DFT code, once with HSE06 and twice with dielectric-dependent PBE0, 6 runs (98 atoms): 231 to 616 s each on 16 vCPUs (AMD EPYC, Intel Xeon).", "melt and quench of the insulator on the channel with PET-MAD, 10 runs (278 atoms): 1,113 to 1,383 s each on 16 vCPUs (AMD EPYC, Intel Xeon).", "r²SCAN relaxation of the stack in our DFT code, 10 runs (374 atoms): 397 to 728 s each on 16 vCPUs (Intel Xeon)."]}